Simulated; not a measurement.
{"formula": "W2SeS3", "space_group": "Pm", "property": "band gap under pressure", "method": {"name": "r²SCAN+rVV10, from cells of slightly less and more volume with the shape and atoms relaxed, at 0 K", "program": "dft", "known_error": "In our tests of r²SCAN on nine mostly stiff crystals without moments, the gap's dE/d ln V was on average 1.0 eV from the measured one and its dE/dP 7 meV per GPa, though a soft crystal's error per GPa can be many times that."}, "notes": ["Its molecules, chains or layers are only weakly bound to one another, so the modulus, and any slope per GPa, is rough.", "The slopes leave out spin–orbit coupling, which can change them.", "The remaining notes are on the crystal's structure and ground state.", "The gap in r²SCAN+rVV10 is typically 20 to 30% too narrow, by our tests.", "With spin–orbit coupling a gap in r²SCAN+rVV10 is usually too narrow, so it needn't be nearer the real one than the gap without."], "caution": "Some of these results are doubtful; see the notes after them.", "values": {"gap_slope_with_pressure_meV_per_GPa": -90.7, "gap_slope_with_log_volume_eV": 3.46, "least_direct_gap_slope_with_log_volume_eV": 0.51, "hydrostatic_bulk_modulus_GPa": 38.2}, "structure": {"cell": {"a": 5.544, "b": 3.204, "c": 7.343, "beta": 120.31}, "sites": [["W", "1a", 0, 0, 0], ["W", "1b", 0.4943, 0.5, 0.9994], ["Se", "1a", 0.8442, 0, 0.2696], ["S", "1a", 0.5032, 0, 0.758], ["S", "1b", -0.0016, 0.5, 0.7539], ["S", "1b", 0.3274, 0.5, 0.2443]], "relaxed_in": "r²SCAN+rVV10", "starting_structure": "a calculated one from the Open Quantum Materials Database"}, "ground_state": {"method": "r²SCAN+rVV10", "program": "dft", "energy_above_hull_meV_per_atom": 3, "band_gap_eV": 1.12, "band_gap_with_spin_orbit_eV": 0.99, "magnetic_order": "none"}, "notes_on_the_results": {"notes": ["With 2% less and more volume (steps of 0.02 in ln V), and the shape and atoms relaxed, the pressure changes by +0.87 and −0.66 GPa, which is a bulk modulus of 38.2 GPa. Each 1% of volume changes a by 0.09%, b by 0.09% and c by 0.65%, and the angles too.", "The r²SCAN+rVV10 gap changes by −72 meV when squeezed and by +66 meV when stretched, so dE/d ln V is 3.46 eV and dE/dP is −90.7 meV per GPa.", "The least direct gap changes by −10 meV when squeezed and by +11 meV when stretched, so its dE/d ln V is 0.51 eV and its dE/dP is −13.5 meV per GPa.", "A slope of under 1 eV in the volume is within the method's error, so even its sign is unsure.", "The remaining notes are on the crystal's structure and ground state.", "The crystal's relaxation moved far from the starting structure."]}, "run_times": {"this_property": ["r²SCAN+rVV10 relaxation in a fixed cell, 7 runs (6 atoms, 320 k-points): from 10 s (3 steps) to 18 s (5 steps) on 16 vCPUs, summing to 99 s.", "r²SCAN+rVV10 single point with band energies, 3 runs (6 atoms, bands at 92 k-points): from 9 s (72 k-points) to 10 s (80 k-points) on 4 vCPUs (AMD EPYC), summing to 28 s.", "Together these used 28 vCPU-minutes."]}}